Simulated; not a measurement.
{"material": "amorphous SiO₂/largely crystalline HfO₂ with an oxide layer of V", "family": "dipole layers between amorphous silica and largely crystalline hafnia", "design": {"dopant": "V", "codopant": null, "share": 50}, "added_cations_1e14_per_cm2": {"V": 7.26}, "method": "Learned potentials made this structure. NEP89 quenched the two films, and PET-MAD relaxed them, and then, with every mass set to 25 u, melted the middle of the stack at 5000 K, held it at 3200 K for 4.5 ps, cooled it to 1400 K in 9 ps and then to 100 K, and relaxed it. r²SCAN at 500 eV (PAW, Γ point, dipole correction) then relaxed it for up to 12 steps, towards 0.12 eV/Å. Atoms tagged 0 stayed where the potentials put them, and those tagged 2 moved as one body. The undoped stacks' and crystalline oxides' values were calculated beforehand in the DFT code, with the same PAW files. A threshold shift is the vacuum step of a blank, which is the same stack with a layer of HfO₂, less this stack's.", "check_against_measurements": "This method missed its check: for six elements, differences between mean shifts were 0.32 V off, where 0.25 was allowed and predicting no change gives 0.44. That supports a large change's direction, and not its size. The other quantities are unchecked. No measured shift was compared for V.", "limits": "There is no silicon channel, gate metal or fixed charge, and the layer was put at the interface by hand. The potentials have no explicit long-range electrostatics. PET-MAD's energies favour large dipoles more than r²SCAN's do, so it probably exaggerates differences between layers. The slab's free faces can set its gap. The melt's height is fixed by an assumed volume for each oxide, which the added thickness mostly repeats.", "note": "This is one small glass. Its step scatters from glass to glass by 0.6 to 1.2 V, depending on the layer, so only the mean of many is a prediction. A state's shares are as the DFT code divides it among the atoms, and another division would give other shares.", "zero_of_the_shifts": "The blank only adds HfO₂ to HfO₂, which should shift nothing, yet its vacuum step lies 0.26 ± 0.05 V from that of the stack with no layer, for an unknown cause. So the zero of these shifts is unsure by about that much, and those from the blank were mostly more negative than the measured ones.", "threshold_shift_of_all_cells_V": {"mean": -0.254, "standard_error": 0.067, "cells": 125, "mean_from_the_stack_with_no_layer": 0.003}, "r2SCAN": {"vacuum_step_hafnia_less_silica_eV": -1.187, "slab_gap_eV": 1.757, "highest_filled_state_shares": {"O": 0.95, "Si": 0.0, "Hf": 0.03, "V": 0.02}, "lowest_empty_state_shares": {"O": 0.23, "Si": 0.0, "Hf": 0.03, "V": 0.75}, "threshold_shift_V": -0.089, "largest_force_left_eV_per_angstrom": 0.533, "dopants": {"V": {"effective_coordination_number": 3.81, "oxygen_bond_angstrom": 1.724, "share_of_its_oxygens_on_Si": 0.21, "share_of_its_oxygens_on_Hf": 0.45}}, "Si_O_Si_bridges": 45, "oxygens_on_one_Si": 6, "O_O_bonds": 0}, "structure_from_the_learned_potentials": {"cell_angstrom": [10.5, 10.5, 30.0], "elements": "O O O O O O Si O Si Si Si O O O O O Si Si Si O O O O O O Si Si Si O O O Si O O O O Si O O O O Si O O O O Si Si O O Si Si O O Si O O O O O Si Si Si Si O O O Si O O O Si O O Hf O O Hf Hf Hf O O O Hf O O O O Hf O O O Hf O O Hf O O O O Hf O Hf O O Hf O O O O O O Hf Hf Hf O Hf Hf O O O Hf Hf O Hf O O O Hf O Hf O O O O O O O O Hf Hf O O Hf O O V V O O V O O O O O O O V O O O O V O O V V O O V O", "tags": "0100011001001011101011011001110111101000011011110111000011000001101010102222111211211221221221212221112212222111221111111222111212112121212222111111111111111111111111111111", "positions_angstrom": [[2.609, 7.785, 8.229], [5.704, 8.524, 12.569], [5.663, 5.964, 8.446], [4.306, 8.141, 6.28], [8.296, 1.01, 6.117], [7.93, 7.765, 11.861], [7.345, 3.666, 10.354], [8.242, 5.737, 7.44], [5.286, 4.387, 8.379], [0.533, 5.128, 11.611], [10.488, 8.053, 6.394], [6.395, 3.799, 7.37], [1.872, 1.136, 11.37], [2.153, 3.563, 5.66], [3.424, 2.612, 12.287], [1.34, 10.013, 9.18], [1.771, 2.394, 12.504], [8.825, 5.439, 5.954], [1.287, 8.388, 8.962], [3.838, 4.085, 7.717], [4.565, 0.914, 10.306], [3.524, 7.614, 11.662], [0.274, 1.742, 5.95], [5.813, 3.682, 9.738], [3.693, 8.406, 14.192], [6.728, 1.001, 6.447], [0.624, 3.317, 6.194], [2.697, 9.617, 13.741], [7.948, 6.815, 9.628], [7.296, 4.981, 11.323], [6.477, 1.127, 8.075], [5.688, 0.202, 9.295], [0.859, 3.693, 12.279], [6.645, 9.803, 10.314], [7.411, 2.174, 10.996], [6.797, 8.0, 7.464], [10.399, 3.645, 9.21], [1.538, 8.068, 5.876], [9.853, 0.628, 8.145], [2.889, 5.972, 6.205], [6.051, 10.086, 6.023], [1.908, 7.647, 11.826], [0.399, 2.218, 9.765], [4.785, 4.361, 5.3], [3.682, 0.018, 12.77], [0.644, 4.838, 10.012], [3.539, 1.113, 11.571], [0.187, 0.631, 9.525], [9.567, 6.902, 5.656], [8.751, 3.761, 9.444], [6.974, 9.068, 11.777], [8.201, 6.337, 11.159], [9.976, 4.324, 5.625], [4.895, 9.647, 8.345], [7.15, 6.618, 8.258], [6.222, 2.207, 5.463], [1.552, 6.152, 12.319], [1.124, 7.792, 10.435], [7.487, 4.775, 5.191], [0.604, 3.731, 7.749], [3.409, 4.463, 6.183], [5.507, 8.925, 7.026], [6.265, 3.812, 5.749], [4.464, 7.621, 12.995], [1.542, 8.879, 12.83], [0.049, 7.833, 8.046], [7.682, 10.26, 12.638], [2.859, 7.511, 6.645], [9.599, 5.835, 11.757], [9.984, 9.557, 6.045], [9.664, 0.156, 10.698], [9.77, 0.587, 6.538], [8.96, 3.635, 22.795], [1.967, 8.886, 22.802], [7.21, 10.299, 23.28], [3.71, 1.24, 24.809], [0.214, 4.757, 21.049], [3.743, 0.782, 19.348], [1.922, 3.326, 20.712], [5.462, 2.387, 24.383], [2.124, 10.26, 15.116], [5.435, 4.77, 19.276], [3.716, 8.931, 24.76], [5.398, 10.272, 16.805], [4.335, 6.062, 16.513], [1.963, 6.164, 22.992], [7.213, 6.49, 24.804], [0.241, 7.566, 20.848], [7.212, 5.049, 23.279], [1.963, 3.636, 22.798], [5.298, 7.28, 18.841], [5.465, 3.633, 22.796], [3.712, 10.299, 23.283], [3.848, 8.868, 16.827], [8.962, 8.884, 22.798], [7.302, 5.925, 19.352], [0.214, 6.49, 24.806], [5.461, 0.912, 22.994], [7.212, 1.241, 24.805], [0.276, 5.582, 17.286], [0.208, 5.992, 19.275], [9.166, 10.105, 19.434], [8.961, 2.387, 24.38], [3.714, 3.682, 24.754], [3.791, 7.429, 20.884], [1.964, 7.635, 24.384], [1.963, 0.914, 22.994], [0.212, 1.242, 24.807], [3.714, 6.488, 24.805], [3.655, 2.28, 20.776], [5.514, 9.922, 19.004], [3.653, 4.747, 21.184], [0.212, 10.301, 23.283], [3.713, 5.049, 23.278], [8.965, 8.528, 20.641], [0.454, 10.149, 21.088], [5.483, 3.335, 20.68], [3.646, 5.873, 19.515], [7.244, 4.771, 21.132], [7.138, 9.996, 21.106], [8.99, 7.176, 19.103], [5.463, 7.636, 24.38], [1.962, 2.387, 24.382], [0.212, 8.932, 24.758], [5.441, 8.654, 20.634], [3.763, 10.009, 21.086], [7.289, 2.255, 20.96], [8.962, 0.911, 22.992], [2.043, 8.558, 20.594], [5.461, 8.884, 22.795], [7.31, 0.795, 19.516], [7.124, 7.475, 20.732], [5.463, 6.161, 22.99], [1.604, 1.613, 19.37], [7.21, 8.932, 24.755], [1.997, 7.044, 19.167], [7.212, 3.683, 24.756], [8.899, 4.684, 19.151], [0.209, 3.683, 24.753], [0.212, 5.051, 23.28], [8.963, 7.636, 24.383], [8.963, 6.163, 22.992], [2.074, 4.536, 19.161], [8.931, 3.456, 20.713], [7.331, 0.507, 17.456], [4.7, 6.128, 13.59], [7.767, 1.308, 15.908], [0.063, 0.97, 19.897], [9.487, 0.917, 15.328], [4.343, 3.81, 15.011], [0.562, 4.739, 15.832], [1.264, 8.286, 16.827], [6.964, 6.07, 17.288], [6.295, 0.711, 15.211], [3.863, 0.884, 17.364], [0.102, 2.18, 21.195], [7.666, 2.862, 16.136], [2.104, 5.271, 15.03], [2.229, 9.509, 16.994], [9.339, 1.889, 12.798], [6.277, 8.411, 16.308], [9.17, 1.953, 19.244], [9.884, 5.033, 14.83], [3.844, 5.292, 14.951], [0.639, 2.946, 16.172], [5.566, 1.891, 19.251], [8.542, 1.025, 11.763], [5.65, 7.072, 17.098], [1.345, 1.779, 13.926], [2.344, 9.685, 18.924], [0.657, 1.329, 15.561], [0.969, 0.521, 17.032]]}, "structure_after_r2SCAN": {"cell_angstrom": [10.5, 10.5, 30.0], "elements": "O O O O O O Si O Si Si Si O O O O O Si Si Si O O O O O O Si Si Si O O O Si O O O O Si O O O O Si O O O O Si Si O O Si Si O O Si O O O O O Si Si Si Si O O O Si O O O Si O O Hf O O Hf Hf Hf O O O Hf O O O O Hf O O O Hf O O Hf O O O O Hf O Hf O O Hf O O O O O O Hf Hf Hf O Hf Hf O O O Hf Hf O Hf O O O Hf O Hf O O O O O O O O Hf Hf O O Hf O O V V O O V O O O O O O O V O O O O V O O V V O O V O", "tags": "0100011001001011101011011001110111101000011011110111000011000001101010102222111211211221221221212221112212222111221111111222111212112121212222111111111111111111111111111111", "positions_angstrom": [[2.609, 7.785, 8.229], [5.784, 8.292, 11.789], [5.663, 5.964, 8.446], [4.306, 8.141, 6.28], [8.296, 1.01, 6.117], [8.246, 7.834, 11.801], [7.415, 3.694, 10.389], [8.242, 5.737, 7.44], [5.286, 4.387, 8.379], [0.633, 5.06, 11.656], [10.488, 8.053, 6.394], [6.395, 3.799, 7.37], [2.149, 1.159, 11.429], [2.153, 3.563, 5.66], [3.752, 2.67, 12.198], [1.294, 9.98, 9.243], [2.118, 2.443, 12.518], [8.825, 5.439, 5.954], [1.283, 8.358, 8.986], [3.838, 4.085, 7.717], [4.79, 0.93, 10.27], [3.553, 7.302, 11.441], [0.274, 1.742, 5.95], [5.904, 3.669, 9.725], [4.157, 8.226, 13.854], [6.728, 1.001, 6.447], [0.624, 3.317, 6.194], [3.194, 9.519, 13.61], [7.963, 6.831, 9.623], [7.333, 5.04, 11.301], [6.477, 1.127, 8.075], [5.793, 0.167, 9.231], [1.045, 3.613, 12.27], [6.942, 9.816, 10.05], [7.594, 2.293, 11.22], [6.797, 8.0, 7.464], [10.479, 3.625, 9.237], [1.538, 8.068, 5.876], [9.853, 0.628, 8.145], [2.889, 5.972, 6.205], [6.051, 10.086, 6.023], [2.0, 7.573, 11.806], [0.522, 2.191, 9.752], [4.785, 4.361, 5.3], [4.092, -0.008, 12.649], [0.753, 4.796, 10.048], [3.813, 1.146, 11.545], [0.174, 0.634, 9.532], [9.567, 6.902, 5.656], [8.827, 3.737, 9.477], [7.164, 9.013, 11.472], [8.314, 6.338, 11.14], [9.976, 4.324, 5.625], [4.895, 9.647, 8.345], [7.15, 6.618, 8.258], [6.222, 2.207, 5.463], [1.534, 6.154, 12.423], [1.131, 7.747, 10.46], [7.487, 4.775, 5.191], [0.604, 3.731, 7.749], [3.409, 4.463, 6.183], [5.507, 8.925, 7.026], [6.265, 3.812, 5.749], [4.713, 7.4, 12.57], [1.912, 8.874, 12.79], [0.049, 7.833, 8.046], [7.557, 10.228, 12.499], [2.859, 7.511, 6.645], [9.649, 5.686, 11.752], [9.984, 9.557, 6.045], [9.71, 0.314, 10.834], [9.77, 0.587, 6.538], [10.322, 3.659, 22.504], [3.329, 8.91, 22.511], [8.573, 10.324, 22.989], [5.073, 1.264, 24.518], [1.581, 4.776, 20.78], [5.055, 0.83, 19.131], [3.272, 3.324, 20.426], [6.824, 2.411, 24.092], [2.813, 10.216, 15.022], [6.807, 4.805, 18.986], [5.078, 8.955, 24.469], [6.507, 10.306, 16.523], [5.722, 6.056, 15.988], [3.326, 6.188, 22.701], [8.575, 6.514, 24.514], [1.562, 7.61, 20.607], [8.574, 5.074, 22.988], [3.325, 3.66, 22.507], [6.515, 7.301, 18.432], [6.828, 3.657, 22.505], [5.074, 10.323, 22.993], [4.904, 8.992, 16.346], [10.324, 8.908, 22.508], [8.672, 5.932, 19.056], [1.576, 6.514, 24.516], [6.823, 0.936, 22.704], [8.575, 1.265, 24.514], [1.6, 5.599, 17.097], [1.541, 6.043, 19.072], [10.462, 10.11, 19.059], [10.324, 2.411, 24.089], [5.076, 3.706, 24.463], [5.171, 7.445, 20.621], [3.327, 7.659, 24.094], [3.325, 0.938, 22.703], [1.574, 1.266, 24.516], [5.076, 6.512, 24.514], [5.018, 2.306, 20.577], [6.793, 9.942, 18.7], [5.034, 4.767, 20.911], [1.575, 10.325, 22.992], [5.075, 5.074, 22.988], [10.286, 8.588, 20.338], [1.738, 10.179, 20.744], [6.838, 3.368, 20.402], [5.0, 5.878, 19.25], [8.607, 4.789, 20.847], [8.485, 10.027, 20.779], [10.344, 7.202, 18.847], [6.825, 7.66, 24.09], [3.325, 2.411, 24.092], [1.574, 8.956, 24.467], [6.774, 8.692, 20.338], [5.104, 10.027, 20.83], [8.651, 2.265, 20.609], [10.324, 0.935, 22.701], [3.394, 8.545, 20.368], [6.823, 8.908, 22.505], [8.623, 0.823, 19.137], [8.428, 7.504, 20.383], [6.825, 6.186, 22.699], [3.018, 1.642, 19.118], [8.572, 8.957, 24.464], [3.34, 7.031, 18.978], [8.575, 3.708, 24.466], [10.258, 4.692, 18.874], [1.572, 3.707, 24.463], [1.574, 5.075, 22.989], [10.325, 7.66, 24.092], [10.326, 6.187, 22.702], [3.486, 4.516, 18.874], [10.292, 3.441, 20.417], [8.419, 0.7, 17.067], [5.25, 5.986, 13.094], [8.704, 1.466, 15.434], [1.405, 0.95, 19.462], [10.475, 0.845, 15.447], [5.755, 3.726, 14.533], [1.738, 4.546, 15.792], [2.417, 8.202, 16.789], [8.356, 6.102, 16.994], [7.17, 0.802, 14.919], [5.066, 0.967, 17.154], [1.438, 2.179, 20.816], [8.59, 3.013, 15.674], [3.328, 4.811, 14.971], [3.321, 9.484, 16.857], [9.255, 1.622, 13.303], [7.474, 8.452, 16.058], [10.521, 1.959, 18.882], [11.062, 4.847, 14.782], [5.01, 5.1, 14.64], [1.622, 2.831, 16.386], [6.862, 1.924, 18.994], [8.572, 1.037, 11.975], [6.984, 7.02, 16.753], [1.937, 1.899, 14.004], [3.701, 9.65, 18.702], [1.579, 1.246, 15.671], [1.975, 0.396, 17.163]]}, "run_times": ["melt and quench of 2 cells with the learned potential PET-MAD, 64 runs (172 atoms): 2,081 to 5,936 s each on 4 vCPUs (AMD EPYC, Intel Xeon).", "r²SCAN relaxation, 128 runs (172 atoms): 104 to 733 s each on 16 vCPUs (AMD EPYC, Intel Xeon).", "HSE06 single point, 4 runs (172 atoms): 557 to 805 s each on 16 vCPUs (AMD EPYC)."]}